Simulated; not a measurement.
{"material": "amorphous SiO₂/largely crystalline HfO₂ with an oxide layer of 75% Li and 25% Ba", "family": "dipole layers between amorphous silica and largely crystalline hafnia", "design": {"dopant": "Li", "codopant": "Ba", "share": 25}, "added_cations_1e14_per_cm2": {"Ba": 1.81, "Li": 5.44}, "method": "Learned potentials made this structure. NEP89 quenched the two films, and PET-MAD relaxed them, and then, with every mass set to 25 u, melted the middle of the stack at 5000 K, held it at 3200 K for 4.5 ps, cooled it to 1400 K in 9 ps and then to 100 K, and relaxed it. r²SCAN at 500 eV (PAW, Γ point, dipole correction) then relaxed it for up to 12 steps, towards 0.12 eV/Å. Atoms tagged 0 stayed where the potentials put them, and those tagged 2 moved as one body. The undoped stacks' and crystalline oxides' values were calculated beforehand in the DFT code, with the same PAW files. A threshold shift is the vacuum step of a blank, which is the same stack with a layer of HfO₂, less this stack's.", "check_against_measurements": "This method missed its check: for six elements, differences between mean shifts were 0.32 V off, where 0.25 was allowed and predicting no change gives 0.44. That supports a large change's direction, and not its size. The other quantities are unchecked. No measured shift was compared for Ba. No measured shift was compared for Li.", "limits": "There is no silicon channel, gate metal or fixed charge, and the layer was put at the interface by hand. The potentials have no explicit long-range electrostatics. PET-MAD's energies favour large dipoles more than r²SCAN's do, so it probably exaggerates differences between layers. The slab's free faces can set its gap. The melt's height is fixed by an assumed volume for each oxide, which the added thickness mostly repeats.", "note": "This is one small glass. Its step scatters from glass to glass by 0.6 to 1.2 V, depending on the layer, so only the mean of many is a prediction. A state's shares are as the DFT code divides it among the atoms, and another division would give other shares.", "zero_of_the_shifts": "The blank only adds HfO₂ to HfO₂, which should shift nothing, yet its vacuum step lies 0.26 ± 0.05 V from that of the stack with no layer, for an unknown cause. So the zero of these shifts is unsure by about that much, and those from the blank were mostly more negative than the measured ones.", "threshold_shift_of_all_cells_V": {"mean": -1.077, "standard_error": 0.077, "cells": 126, "mean_from_the_stack_with_no_layer": -0.805}, "r2SCAN": {"vacuum_step_hafnia_less_silica_eV": -0.39, "slab_gap_eV": 4.101, "highest_filled_state_shares": {"Si": 0.0, "O": 0.96, "Hf": 0.04, "Li": 0.0, "Ba": 0.0}, "lowest_empty_state_shares": {"Si": 0.0, "O": 0.39, "Hf": 0.61, "Li": 0.0, "Ba": 0.0}, "threshold_shift_V": -1.463, "largest_force_left_eV_per_angstrom": 0.11, "dopants": {"Ba": {"effective_coordination_number": 4.9, "oxygen_bond_angstrom": 2.744, "share_of_its_oxygens_on_Si": 0.67, "share_of_its_oxygens_on_Hf": 0.58}, "Li": {"effective_coordination_number": 3.06, "oxygen_bond_angstrom": 1.94, "share_of_its_oxygens_on_Si": 0.67, "share_of_its_oxygens_on_Hf": 0.5}}, "Si_O_Si_bridges": 42, "oxygens_on_one_Si": 12, "O_O_bonds": 0}, "structure_from_the_learned_potentials": {"cell_angstrom": [10.5, 10.5, 28.0], "elements": "Si Si Si O O O O O Si O O O O O O O O O Si O Si O O O Si O O O O O Si O Si O O Si Si O Si Si Si O O O Si O O O Si O O Si O Si Si O O O O O O O O Si O O O Si Si O Si Si Hf O O Hf Hf O Hf O O O O O O Hf O Hf O Hf Hf O O Hf Hf O O O O Hf O O Hf O O O O Hf Hf Hf O Hf O O O O O Hf O O O O O Hf O Hf Hf O Hf O O O Hf O Hf O O O O O Hf O O O O Li O O Li O Ba Li Li Ba O Li Li", "tags": "1010001100100101101101001010101101011000111101100110110100011001010110001221222122211212222212121222111211211122111121211121212211112222212111211111111111111", "positions_angstrom": [[5.829, 6.273, 10.528], [5.356, 6.507, 5.844], [5.615, 1.401, 9.154], [4.18, 5.397, 5.683], [1.628, 4.806, 5.611], [1.114, 8.47, 7.778], [4.821, 1.878, 10.53], [4.778, 4.839, 12.563], [8.049, 5.33, 6.056], [6.78, 2.412, 8.508], [8.611, 8.487, 16.298], [6.089, 2.103, 5.992], [2.906, 4.525, 7.907], [5.367, 10.499, 12.787], [0.042, 10.028, 5.979], [3.812, 9.396, 14.692], [6.226, 6.922, 11.939], [6.75, 5.894, 5.25], [3.012, 5.597, 9.134], [5.975, 0.343, 15.391], [1.043, 8.726, 6.186], [5.594, 7.721, 9.721], [2.514, 9.02, 5.626], [9.442, 9.755, 8.312], [0.104, 1.618, 9.585], [4.476, 9.098, 7.53], [6.315, 8.528, 14.247], [7.927, 3.803, 6.564], [1.07, 6.597, 13.201], [8.487, 1.21, 6.761], [0.403, 4.517, 10.297], [2.856, 9.662, 11.691], [0.017, 8.71, 8.936], [10.348, 4.477, 14.367], [3.513, 2.834, 5.97], [1.326, 9.792, 11.428], [5.322, 9.838, 14.311], [0.571, 7.324, 5.525], [4.574, 1.642, 6.343], [4.758, 7.742, 8.364], [5.358, 1.471, 12.097], [0.77, 3.069, 9.744], [6.629, 0.255, 9.725], [8.334, 10.009, 11.719], [0.358, 5.767, 5.964], [0.202, 4.488, 11.874], [0.819, 8.766, 10.286], [5.62, 6.753, 7.426], [9.351, 6.058, 8.49], [1.623, 5.532, 9.971], [9.424, 4.889, 9.638], [4.083, 9.208, 5.949], [4.241, 5.521, 10.206], [0.89, 4.941, 13.265], [9.804, 0.37, 7.183], [9.545, 7.439, 9.237], [4.896, 7.964, 5.224], [0.142, 5.61, 7.585], [4.504, 1.344, 7.948], [8.985, 1.633, 10.018], [2.363, 4.261, 13.472], [0.369, 1.413, 7.888], [4.37, 0.25, 5.525], [3.988, 3.899, 13.541], [9.456, 5.36, 5.229], [9.098, 7.55, 13.781], [3.315, 7.041, 8.53], [0.172, 7.924, 13.685], [7.827, 0.691, 10.84], [8.207, 6.273, 7.376], [3.06, 4.377, 6.284], [7.349, 2.369, 6.972], [6.092, 4.363, 16.206], [9.919, 5.268, 22.719], [6.422, 8.075, 22.775], [8.075, 5.617, 18.659], [1.172, 9.226, 22.344], [9.921, 0.018, 22.72], [8.169, 3.976, 22.348], [6.97, 1.815, 11.813], [1.171, 7.757, 20.953], [1.169, 5.232, 20.761], [2.919, 5.269, 22.715], [0.813, 0.701, 10.714], [8.666, 5.958, 16.686], [2.921, 1.393, 21.245], [4.398, 4.133, 15.088], [8.172, 9.226, 22.348], [6.417, 2.826, 22.776], [6.42, 1.39, 21.25], [1.17, 3.977, 22.343], [8.168, 2.505, 20.962], [6.239, 1.667, 19.138], [2.921, 6.643, 21.245], [8.17, 2.305, 18.354], [4.679, 10.482, 20.762], [6.444, 6.726, 19.125], [2.921, 8.079, 22.77], [4.676, 5.233, 20.763], [4.671, 3.976, 22.345], [3.128, 1.641, 19.137], [2.155, 3.688, 18.209], [10.254, 7.514, 16.873], [8.171, 7.756, 20.959], [4.512, 4.866, 17.666], [2.867, 6.495, 19.106], [8.17, 5.229, 20.765], [2.705, 9.043, 16.417], [9.75, 4.108, 16.203], [1.271, 1.784, 18.053], [4.673, 7.757, 20.957], [9.918, 1.39, 21.248], [9.979, 1.465, 19.057], [5.016, 2.319, 17.044], [0.772, 8.278, 15.194], [6.839, 4.038, 18.366], [8.17, 10.48, 20.765], [5.707, 0.452, 17.416], [6.42, 5.267, 22.722], [1.185, 8.474, 17.775], [6.075, 6.475, 16.531], [0.155, 2.371, 16.471], [1.169, 10.482, 20.761], [7.5, 7.128, 15.167], [9.924, 8.078, 22.771], [4.645, 6.936, 17.947], [4.674, 9.226, 22.346], [1.168, 2.505, 20.954], [1.264, 5.371, 18.67], [4.55, 9.196, 17.56], [7.689, 0.604, 17.378], [7.936, 3.117, 16.295], [6.422, 6.64, 21.249], [4.671, 2.507, 20.956], [9.92, 6.641, 21.247], [6.421, 0.016, 22.724], [2.922, 0.019, 22.714], [9.956, 6.618, 19.012], [2.918, 2.829, 22.769], [4.419, 2.371, 13.059], [4.497, 3.133, 18.775], [3.328, 7.097, 16.449], [9.921, 2.828, 22.772], [9.529, 4.046, 18.368], [0.489, 9.254, 12.79], [3.106, 5.17, 16.178], [6.675, 4.976, 10.215], [2.057, 0.362, 16.952], [6.55, 5.281, 12.828], [0.745, 5.654, 16.736], [8.715, 0.349, 15.05], [7.851, 3.663, 9.884], [1.175, 9.075, 19.469], [3.732, 7.54, 12.67], [7.076, 5.213, 14.61], [7.533, 8.374, 12.195], [5.035, 3.957, 10.869]]}, "structure_after_r2SCAN": {"cell_angstrom": [10.5, 10.5, 28.0], "elements": "Si Si Si O O O O O Si O O O O O O O O O Si O Si O O O Si O O O O O Si O Si O O Si Si O Si Si Si O O O Si O O O Si O O Si O Si Si O O O O O O O O Si O O O Si Si O Si Si Hf O O Hf Hf O Hf O O O O O O Hf O Hf O Hf Hf O O Hf Hf O O O O Hf O O Hf O O O O Hf Hf Hf O Hf O O O O O Hf O O O O O Hf O Hf Hf O Hf O O O Hf O Hf O O O O O Hf O O O O Li O O Li O Ba Li Li Ba O Li Li", "tags": "1010001100100101101101001010101101011000111101100110110100011001010110001221222122211212222212121222111211211122111121211121212211112222212111211111111111111", "positions_angstrom": [[5.932, 6.277, 10.453], [5.356, 6.507, 5.844], [5.632, 1.383, 9.144], [4.18, 5.397, 5.683], [1.628, 4.806, 5.611], [1.114, 8.47, 7.778], [4.875, 1.937, 10.501], [5.461, 4.521, 12.276], [8.049, 5.33, 6.056], [6.78, 2.412, 8.508], [8.959, 8.829, 16.129], [6.089, 2.103, 5.992], [2.906, 4.525, 7.907], [5.565, 10.603, 12.668], [0.042, 10.028, 5.979], [4.138, 9.666, 14.621], [6.464, 6.916, 11.828], [6.75, 5.894, 5.25], [3.073, 5.593, 9.142], [6.385, 0.555, 15.244], [1.043, 8.726, 6.186], [5.55, 7.756, 9.742], [2.514, 9.02, 5.626], [9.442, 9.755, 8.312], [0.156, 1.688, 9.542], [4.476, 9.098, 7.53], [6.588, 8.692, 14.108], [7.927, 3.803, 6.564], [1.406, 6.84, 13.004], [8.487, 1.21, 6.761], [0.481, 4.578, 10.296], [3.039, 9.769, 11.377], [0.017, 8.71, 8.936], [11.019, 4.704, 14.378], [3.513, 2.834, 5.97], [1.484, 9.903, 11.287], [5.663, 10.038, 14.222], [0.571, 7.324, 5.525], [4.574, 1.642, 6.343], [4.758, 7.742, 8.364], [5.468, 1.607, 12.056], [0.814, 3.141, 9.702], [6.676, 0.266, 9.713], [8.479, 10.117, 11.667], [0.358, 5.767, 5.964], [0.423, 4.59, 11.893], [0.811, 8.829, 10.282], [5.62, 6.753, 7.426], [9.351, 6.058, 8.49], [1.672, 5.598, 9.936], [9.483, 4.928, 9.684], [4.083, 9.208, 5.949], [4.315, 5.502, 10.206], [1.332, 5.182, 13.108], [9.804, 0.37, 7.183], [9.552, 7.442, 9.235], [4.896, 7.964, 5.224], [0.142, 5.61, 7.585], [4.504, 1.344, 7.948], [9.042, 1.702, 9.953], [2.878, 4.644, 13.082], [0.369, 1.413, 7.888], [4.37, 0.25, 5.525], [4.414, 4.034, 13.348], [9.456, 5.36, 5.229], [9.424, 7.708, 13.645], [3.315, 7.041, 8.53], [0.487, 8.117, 13.58], [7.896, 0.764, 10.79], [8.207, 6.273, 7.376], [3.06, 4.377, 6.284], [7.349, 2.369, 6.972], [6.482, 4.649, 16.064], [10.353, 5.698, 22.614], [6.856, 8.505, 22.669], [8.471, 5.98, 18.557], [1.606, 9.656, 22.238], [10.355, 0.448, 22.615], [8.604, 4.406, 22.243], [7.071, 1.943, 11.701], [1.605, 8.186, 20.848], [1.603, 5.662, 20.656], [3.353, 5.699, 22.61], [0.921, 0.803, 10.642], [9.061, 6.312, 16.583], [3.355, 1.823, 21.14], [4.793, 4.474, 14.866], [8.607, 9.655, 22.243], [6.852, 3.256, 22.67], [6.854, 1.819, 21.145], [1.604, 4.406, 22.238], [8.602, 2.935, 20.856], [6.693, 2.0, 19.016], [3.355, 7.072, 21.14], [8.638, 2.656, 18.216], [5.113, 10.912, 20.657], [6.872, 7.126, 19.013], [3.356, 8.509, 22.665], [5.11, 5.663, 20.658], [5.105, 4.406, 22.24], [3.566, 2.15, 19.016], [2.339, 4.078, 17.942], [10.62, 7.893, 16.787], [8.605, 8.185, 20.854], [4.895, 5.149, 17.565], [3.284, 6.873, 19.006], [8.604, 5.659, 20.66], [3.161, 9.394, 16.406], [10.183, 4.472, 16.143], [1.669, 2.157, 17.93], [5.107, 8.187, 20.852], [10.352, 1.82, 21.142], [10.402, 1.847, 18.982], [5.528, 2.655, 16.889], [1.092, 8.487, 15.063], [7.242, 4.38, 18.315], [8.604, 10.91, 20.66], [6.176, 0.784, 17.269], [6.854, 5.696, 22.617], [1.554, 8.886, 17.664], [6.469, 6.733, 16.438], [0.364, 2.611, 16.431], [1.603, 10.912, 20.656], [7.865, 7.407, 15.074], [10.358, 8.508, 22.666], [5.051, 7.213, 17.873], [5.108, 9.656, 22.24], [1.602, 2.935, 20.848], [1.643, 5.765, 18.57], [4.968, 9.553, 17.468], [8.14, 0.965, 17.225], [8.332, 3.521, 16.206], [6.856, 7.07, 21.144], [5.105, 2.937, 20.85], [10.354, 7.071, 21.141], [6.855, 0.446, 22.618], [3.356, 0.449, 22.608], [10.346, 7.016, 18.918], [3.353, 3.258, 22.664], [4.514, 2.39, 13.113], [5.085, 3.457, 18.686], [3.743, 7.424, 16.386], [10.355, 3.258, 22.667], [9.933, 4.434, 18.275], [0.771, 9.486, 12.732], [3.501, 5.472, 16.083], [6.786, 5.111, 9.824], [2.52, 0.752, 16.85], [6.998, 5.373, 12.754], [1.103, 6.079, 16.652], [9.22, 0.664, 14.926], [7.928, 3.704, 9.829], [1.535, 9.492, 19.371], [4.048, 7.876, 12.556], [7.505, 5.485, 14.506], [7.774, 8.431, 12.102], [5.312, 3.932, 10.518]]}, "run_times": ["melt and quench of 2 cells with the learned potential PET-MAD, 64 runs (157 atoms): 1,957 to 4,808 s each on 4 vCPUs (AMD EPYC, Intel Xeon).", "r²SCAN relaxation, 126 runs (157 atoms): 85 to 944 s each on 16 vCPUs (AMD EPYC, Intel Xeon).", "HSE06 single point, 4 runs (157 atoms): 383 to 562 s each on 16 vCPUs (AMD EPYC)."]}